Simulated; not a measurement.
{"formula": "RbPuGeS4", "space_group": "P-1", "property": "Bader charges", "method": {"name": "r²SCAN+rVV10, with Bader's analysis of the density", "program": "our DFT code", "known_error": "In our tests on over 100 crystals, our DFT code's and VASP's mean charges of an element differed by 0.01 e in the median, and by about 0.3 e at most, in perchlorates, where our DFT code's match a calculation with all the electrons."}, "notes": ["A Bader charge is not an oxidation state: in a salt it's usually smaller, and in an alloy it also counts how the atoms share the space.", "Our own script averages the atoms' charges, and gives any maximum of the density on a bond between two like atoms of a non-metal or metalloid to those atoms.", "The values leave out spin–orbit coupling.", "The remaining notes are on the crystal's structure and ground state.", "A partly filled 5f shell has several states in r²SCAN, and a calculation can end in one that is up to 0.1 eV per atom above the lowest, with another gap and another ranking of the magnetic orders. An order of the 5f electrons can distort a crystal far more here than it really does: in our tests it strained a cubic one by 3.5%.", "r²SCAN puts the filled 5f levels of plutonium too high and the empty ones too low, so the real gap may be much wider than r²SCAN's.", "With spin–orbit coupling a gap in r²SCAN+rVV10 is usually too narrow, so it needn't be nearer the real one than the gap without.", "r²SCAN+rVV10 can choose the wrong magnetic order, or give one to a crystal that really has none."], "caution": "The crystal's structure or ground state is in some doubt; see the notes after the results.", "structure": {"cell": {"a": 6.583, "b": 6.702, "c": 8.9, "alpha": 89.36, "beta": 71.72, "gamma": 84.15}, "sites": [["Rb", "2i", 0.2376, 0.2517, 0.0602], ["Pu", "2i", 0.2669, 0.2901, 0.5507], ["Ge", "2i", 0.2803, 0.7504, 0.3235], ["S", "2i", 0.0759, 0.7676, 0.171], ["S", "2i", 0.0787, 0.7237, 0.5737], ["S", "2i", 0.4783, 0.5165, 0.7241], ["S", "2i", 0.488, 0.995, 0.3]], "relaxed_in": "r²SCAN+rVV10", "starting_structure": "a calculated one from the Alexandria database"}, "values": {"mean_charges_e": {"Rb": 0.84, "Pu": 1.87, "Ge": 1.4, "S": -1.03}, "mean_basin_volumes_Å3": {"Rb": 28.2, "Pu": 20.5, "Ge": 12.2, "S": 31.0}}, "ground_state": {"method": "r²SCAN+rVV10", "program": "our DFT code", "energy_above_hull_meV_per_atom": 0, "magnetic_order": "ferromagnetic", "kind_of_order_is_decided_in_this_method": false}, "notes_on_the_results": {"notes": ["The remaining notes are on the crystal's structure and ground state.", "The crystal's relaxation began in space group P2_1/m with 14 atoms in the primitive cell, and didn't keep that symmetry.", "The ground state's moments on plutonium are the spins alone, without the orbital moments that spin–orbit coupling brings. The real moments on plutonium, and their order, may be quite different, or they may vanish.", "The magnetic order is undecided, since an order that lay near or below parallel spins in rougher runs has no final run on this structure."]}, "run_times": {"this_property": ["Our DFT code, r²SCAN+rVV10 single point with Bader charges (28 atoms, 60 k-points, spin-polarised): 6.9 min on 16 vCPUs (Intel Xeon)."]}}